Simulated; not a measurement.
{"formula": "Ca2Ir3Ge4", "space_group": "Cmce", "property": "electric field gradients and quadrupole couplings", "method": {"name": "r²SCAN", "program": "dft", "known_error": "These runs use's own PAW data, which differ from the ground state's."}, "notes": ["The gradients are for atoms at rest. Vzz is the tensor's principal value of largest size. A coupling is the size of eQVzz/h, for the isotope's tabulated quadrupole moment Q (Stone, IAEA, INDC(NDS)-0833, 2021). A site's number counts its element's sites in the structure's order.", "Spin–orbit coupling is left out, which can move the gradients at and beside Ir. In our tests it moved some heavy elements' by next to nothing, and Bi's in Bi₂Se₃ by over half."], "caution": "Some of these results are doubtful; see the notes after them.", "structure": {"cell": {"a": 5.674, "b": 15.029, "c": 7.41}, "sites": [["Ca", "8f", 0, 0.1097, 0.4037], ["Ir", "4a", 0, 0, 0], ["Ir", "8e", 0.25, 0.2761, 0.25], ["Ge", "8e", 0.25, 0.4401, 0.25], ["Ge", "8f", 0, 0.185, 0.0275]], "relaxed_in": "r²SCAN", "starting_structure": "a calculated one from the Alexandria database"}, "values": {"sites": {"Ca": {"Vzz_1e21_V_per_m2": -1.59, "asymmetry": 0.06, "isotope": "43Ca", "quadrupole_coupling_size_MHz": 1.57, "highest_NQR_line_MHz": 0.337}, "Ir1": {"Vzz_1e21_V_per_m2": -10.5, "asymmetry": 0.98, "isotope": "191Ir", "quadrupole_coupling_size_MHz": 208, "highest_NQR_line_MHz": 119}, "Ir2": {"Vzz_1e21_V_per_m2": 16.0, "asymmetry": 0.75, "Vzz_axis": "along c", "isotope": "191Ir", "quadrupole_coupling_size_MHz": 316, "highest_NQR_line_MHz": 172}, "Ge1": {"Vzz_1e21_V_per_m2": 14.1, "asymmetry": 0.37, "isotope": "73Ge", "quadrupole_coupling_size_MHz": 66.8, "highest_NQR_line_MHz": 11.0}, "Ge2": {"Vzz_1e21_V_per_m2": -5.67, "asymmetry": 0.79, "isotope": "73Ge", "quadrupole_coupling_size_MHz": 26.9, "highest_NQR_line_MHz": 4.25}}}, "ground_state": {"method": "r²SCAN", "program": "dft", "energy_above_hull_meV_per_atom": 92, "magnetic_order": "none"}, "notes_on_the_results": {"notes": ["By Löwdin's projections in the DFT code, Ir1's d orbitals hold 8.07 electrons, and dxy + dx²−y² − (dxz + dyz)/2 − dz² is +0.10, with z along the axis of Vzz; Ir2's d orbitals hold 8.09 electrons, and dxy + dx²−y² − (dxz + dyz)/2 − dz² is −0.03, with z along the axis of Vzz. These counts move charge from anions to cations, so they compare only between sites with like neighbours, and to about 0.03 electron. A positive imbalance makes Vzz more positive, but uneven p orbitals, which aren't counted, often outweigh it.", "The gradient at Ir1 and Ir2 is less sure than the known error says.", "At Ca, Ge1 and Ge2, a coarser mesh of k-points may change the gradient by up to a quarter, or by 0.04 × 10²¹ V/m² where it is small.", "Where the asymmetry is near 1, Vzz's sign and axis say little."]}, "run_times": {"this_property": ["r²SCAN single point with electric field gradients (18 atoms, 672 k-points): 2.2 min on 4 vCPUs (Intel Xeon).", "r²SCAN single point with electric field gradients on a coarser k-mesh as a check (18 atoms, 320 k-points): 2.7 min on 4 vCPUs (Intel Xeon).", "r²SCAN single point (18 atoms, 320 k-points): 35 s on 16 vCPUs (Intel Xeon).", "Together these used 29 vCPU-minutes."]}}